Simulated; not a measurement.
{"material": "amorphous SiO₂/largely crystalline HfO₂ with an oxide layer of Pr, at 10.9×10¹⁴ cations/cm²", "family": "thinner and thicker dipole layers between amorphous silica and largely crystalline hafnia", "design": {"dopant": "Pr", "codopant": null, "share": 50, "cations": 12}, "added_cations_1e14_per_cm2": {"Pr": 10.88}, "method": "Learned potentials made this structure. NEP89 quenched the two films, and PET-MAD relaxed them, and then, with every mass set to 25 u, melted the middle of the stack at 5000 K, held it at 3200 K for 4.5 ps, cooled it to 1400 K in 9 ps and then to 100 K, and relaxed it. r²SCAN in our DFT code at 500 eV (PAW, Γ point, dipole correction) then relaxed it for up to 12 steps, towards 0.12 eV/Å. Atoms tagged 0 stayed where the potentials put them, and those tagged 2 moved as one body. The undoped stacks' and crystalline oxides' values were calculated beforehand in our DFT code, with the same PAW files. A threshold shift is the vacuum step of a blank, which is the same stack with a layer of HfO₂, less this stack's. The learned potential is poor for open 4f shells, so it melted La in place of Pr, and only the DFT relaxation tells the two apart. There Pr is trivalent, with its 4f electrons held in the core, so their levels are left out of the gap. The blank's layer has as many cations as this one. What HSE06 adds to the blank is taken from a blank with eight. No cell was tested for whether bonds still join the silica to the hafnia.", "check_against_measurements": "At this dose the method failed its check. With La, Al and Y, mean shifts from the blank were 0.37 V off, where predicting no shift gives 0.29, though the three came out in the measured order. From the stack with no layer, which wasn't the check's zero, they were 0.20 V off. The measured values were interpolated or scaled from other doses, and the other elements and quantities are unchecked at this one. No measured shift was compared for Pr.", "limits": "There is no silicon channel, gate metal or fixed charge, and the layer was put at the interface by hand. The potentials have no explicit long-range electrostatics. PET-MAD's energies favour large dipoles more than r²SCAN's do, so it probably exaggerates differences between layers. The slab's free faces can set its gap. The melt's height is fixed by an assumed volume for each oxide, which the added thickness mostly repeats.", "note": "This is one small glass. Its step scatters from glass to glass by 0.6 to 1.2 V, depending on the layer, so only the mean of many is a prediction. A state's shares are as our DFT code divides it among the atoms, and another division would give other shares.", "caution": "Some of these results are doubtful; see the notes after them.", "zero_of_the_shifts": "The blank only adds HfO₂ to HfO₂, which should shift nothing, yet its vacuum step lies 0.41 ± 0.05 V from that of the stack with no layer, for an unknown cause. So the zero of these shifts is unsure by about that much, and those from the blank were mostly more negative than the measured ones.", "threshold_shift_of_all_cells_V": {"mean": -0.858, "standard_error": 0.08, "cells": 127, "mean_from_the_stack_with_no_layer": -0.445}, "r2SCAN": {"vacuum_step_hafnia_less_silica_eV": -2.08, "slab_gap_eV": 4.058, "highest_filled_state_shares": {"O": 0.95, "Si": 0.03, "Hf": 0.0, "Pr": 0.01}, "lowest_empty_state_shares": {"O": 0.53, "Si": 0.02, "Hf": 0.04, "Pr": 0.41}, "threshold_shift_V": 0.088, "largest_force_left_eV_per_angstrom": 0.086, "dopants": {"Pr": {"effective_coordination_number": 5.66, "oxygen_bond_angstrom": 2.418, "share_of_its_oxygens_on_Si": 0.49, "share_of_its_oxygens_on_Hf": 0.41}}, "Si_O_Si_bridges": 40, "oxygens_on_one_Si": 16, "O_O_bonds": 0}, "structure_from_the_learned_potentials": {"cell_angstrom": [10.5, 10.5, 32.0], "elements": "O O Si O Si Si Si O O O O Si O O O O O O O Si O Si O Si O Si Si O O Si O Si O O O O O Si O O Si O Si Si O O Si O O O O Si Si O O O Si O Si O O O O O O O O Si O Si Si O Hf O O Hf O Hf O O Hf O Hf O O O O O Hf Hf O O Hf O O O O Hf O O Hf O O O O O O O Hf Hf O O O O Hf O Hf O Hf Hf O O Hf Hf Hf O O Hf O O Hf O Hf O O O O Hf O Hf O O O O Pr O O Pr Pr Pr Pr Pr O O Pr Pr Pr O O O O O Pr O Pr O O O O O O O Pr O", "tags": "011100011011011010010101011011011011110001000101111110110001100010011101221111111222212112211211212112111122122121222221122211212222211122112121111111111111111111111111111111", "positions_angstrom": [[1.367, 3.552, 9.384], [3.782, 4.4, 13.388], [5.303, 4.585, 10.51], [3.747, 4.251, 10.788], [2.68, 0.043, 7.589], [1.785, 3.06, 7.887], [7.221, 2.867, 6.272], [10.164, 2.252, 11.454], [6.705, 9.119, 11.868], [1.906, 1.447, 7.82], [7.097, 1.104, 11.048], [2.841, 4.676, 12.068], [5.672, 4.278, 8.976], [8.031, 5.825, 12.03], [1.664, 3.57, 11.979], [3.459, 10.0, 8.935], [2.78, 5.912, 15.436], [0.466, 3.497, 6.962], [2.461, 7.602, 8.914], [4.074, 5.082, 14.818], [6.526, 1.433, 5.871], [8.925, 5.893, 10.727], [8.234, 2.994, 7.625], [7.552, 10.05, 10.906], [9.153, 5.465, 6.895], [6.684, 2.224, 12.095], [9.666, 2.17, 13.0], [6.089, 9.77, 7.105], [3.462, 0.064, 12.656], [2.818, 9.084, 12.338], [8.081, 5.749, 9.213], [10.355, 8.856, 11.071], [3.683, 1.305, 14.997], [5.876, 3.805, 6.485], [1.151, 8.983, 12.12], [2.144, 6.097, 12.213], [6.228, 3.586, 11.435], [0.566, 3.501, 10.807], [10.291, 7.312, 8.208], [7.688, 7.738, 7.683], [4.943, 3.433, 7.796], [1.207, 10.28, 19.304], [8.811, 6.591, 8.015], [9.366, 3.856, 6.742], [3.839, 0.305, 6.441], [3.672, 8.5, 11.088], [5.399, 0.698, 6.837], [1.229, 0.821, 15.793], [8.352, 3.412, 15.763], [0.246, 3.641, 16.694], [9.795, 7.325, 11.007], [10.418, 0.02, 15.229], [4.502, 0.6, 13.789], [5.242, 8.067, 8.895], [5.563, 1.718, 13.194], [9.224, 0.4, 16.324], [3.756, 8.474, 9.466], [8.5, 3.417, 5.353], [6.584, 8.789, 8.272], [3.057, 1.935, 17.483], [10.046, 4.738, 10.702], [1.533, 9.385, 7.292], [3.312, 3.668, 7.586], [7.314, 9.8, 9.321], [3.061, 8.248, 13.69], [0.505, 9.265, 9.685], [5.182, 1.82, 8.028], [9.839, 3.982, 15.36], [9.136, 9.875, 11.352], [2.777, 0.844, 16.303], [1.046, 8.33, 8.471], [9.85, 0.788, 13.841], [8.339, 9.606, 25.113], [4.841, 0.542, 26.64], [6.268, 6.624, 20.599], [1.357, 0.155, 21.321], [1.32, 9.299, 22.988], [10.036, 9.179, 19.012], [8.315, 4.06, 22.921], [4.86, 1.504, 22.805], [10.071, 2.771, 22.501], [10.087, 5.474, 24.831], [1.335, 4.355, 25.117], [3.089, 0.218, 24.828], [3.088, 5.466, 24.822], [8.362, 6.877, 22.466], [10.089, 0.223, 24.82], [1.082, 6.803, 22.192], [1.506, 5.153, 21.001], [6.589, 6.942, 26.213], [1.337, 0.54, 26.641], [8.988, 7.47, 19.427], [4.825, 10.459, 21.375], [1.334, 2.982, 26.591], [4.73, 4.476, 18.8], [10.273, 4.05, 20.929], [4.834, 2.984, 26.595], [4.791, 5.214, 21.025], [3.087, 2.94, 24.635], [5.357, 6.109, 14.734], [6.558, 2.698, 22.527], [8.336, 5.794, 26.647], [3.032, 9.194, 21.106], [3.156, 6.526, 20.754], [6.524, 1.243, 20.906], [1.322, 1.604, 22.746], [10.088, 8.197, 24.634], [6.588, 8.195, 24.63], [6.513, 7.78, 22.526], [10.089, 6.944, 26.219], [4.838, 5.792, 26.636], [4.798, 6.676, 22.664], [10.089, 2.947, 24.633], [7.494, 6.907, 17.144], [3.089, 6.939, 26.21], [3.088, 8.192, 24.626], [10.09, 1.69, 26.215], [6.59, 0.223, 24.823], [6.589, 1.688, 26.218], [3.115, 2.655, 22.545], [4.808, 9.19, 22.977], [8.34, 0.541, 26.641], [1.338, 9.606, 25.112], [3.089, 1.689, 26.219], [10.005, 8.018, 22.628], [4.801, 4.074, 22.892], [8.338, 8.236, 26.586], [3.042, 7.777, 22.502], [4.838, 8.234, 26.584], [8.34, 2.982, 26.588], [4.838, 4.351, 25.116], [6.589, 5.47, 24.825], [8.339, 4.358, 25.118], [3.157, 1.216, 20.981], [6.649, 9.216, 21.139], [6.367, 3.843, 20.855], [1.34, 8.234, 26.585], [4.84, 9.605, 25.112], [8.423, 10.382, 19.133], [8.289, 0.153, 21.321], [1.34, 5.793, 26.642], [8.305, 1.588, 22.732], [6.583, 2.944, 24.638], [10.089, 9.283, 21.063], [2.625, 4.297, 17.505], [0.127, 8.976, 14.914], [0.66, 8.074, 17.796], [8.273, 5.267, 20.708], [9.822, 6.207, 17.551], [7.272, 1.284, 15.331], [4.427, 8.174, 15.611], [2.889, 8.56, 18.792], [8.392, 9.404, 23.006], [10.301, 3.328, 13.94], [6.481, 4.926, 17.028], [6.284, 7.072, 12.61], [0.949, 6.991, 13.936], [3.092, 3.883, 20.882], [5.512, 10.045, 14.536], [4.861, 10.128, 19.324], [5.478, 6.106, 10.902], [9.941, 5.592, 15.193], [9.183, 2.27, 18.14], [8.012, 2.387, 13.066], [5.108, 2.053, 18.934], [1.42, 4.124, 22.946], [6.81, 1.991, 17.429], [1.211, 5.395, 19.02], [10.034, 1.338, 20.921], [8.389, 4.36, 18.493], [4.489, 4.017, 15.955], [4.674, 7.503, 17.755], [6.642, 8.33, 18.844], [3.211, 9.849, 16.747]]}, "structure_after_r2SCAN": {"cell_angstrom": [10.5, 10.5, 32.0], "elements": "O O Si O Si Si Si O O O O Si O O O O O O O Si O Si O Si O Si Si O O Si O Si O O O O O Si O O Si O Si Si O O Si O O O O Si Si O O O Si O Si O O O O O O O O Si O Si Si O Hf O O Hf O Hf O O Hf O Hf O O O O O Hf Hf O O Hf O O O O Hf O O Hf O O O O O O O Hf Hf O O O O Hf O Hf O Hf Hf O O Hf Hf Hf O O Hf O O Hf O Hf O O O O Hf O Hf O O O O Pr O O Pr Pr Pr Pr Pr O O Pr Pr Pr O O O O O Pr O Pr O O O O O O O Pr O", "tags": "011100011011011010010101011011011011110001000101111110110001100010011101221111111222212112211211212112111122122121222221122211212222211122112121111111111111111111111111111111", "positions_angstrom": [[1.367, 3.552, 9.384], [3.735, 4.638, 13.267], [5.222, 4.714, 10.463], [3.62, 4.596, 10.676], [2.68, 0.043, 7.589], [1.785, 3.06, 7.887], [7.221, 2.867, 6.272], [10.047, 2.43, 11.437], [6.755, 9.064, 11.905], [1.906, 1.447, 7.82], [6.913, 1.083, 11.07], [2.718, 4.878, 12.002], [5.672, 4.278, 8.976], [8.098, 5.672, 12.04], [1.653, 3.651, 11.96], [3.459, 10.0, 8.935], [2.614, 6.021, 15.368], [0.466, 3.497, 6.962], [2.461, 7.602, 8.914], [3.938, 5.244, 14.739], [6.526, 1.433, 5.871], [8.923, 5.922, 10.71], [8.234, 2.994, 7.625], [7.5, 10.063, 10.916], [9.153, 5.465, 6.895], [6.506, 2.273, 12.042], [9.479, 2.338, 12.953], [6.089, 9.77, 7.105], [3.38, 0.108, 12.586], [2.733, 9.119, 12.314], [8.081, 5.749, 9.213], [10.28, 8.932, 11.054], [3.375, 1.447, 14.861], [5.876, 3.805, 6.485], [1.06, 9.036, 12.13], [1.908, 6.227, 12.214], [5.992, 3.618, 11.407], [0.55, 3.592, 10.79], [10.291, 7.312, 8.208], [7.688, 7.738, 7.683], [4.943, 3.433, 7.796], [0.687, 10.415, 19.181], [8.811, 6.591, 8.015], [9.366, 3.856, 6.742], [3.839, 0.305, 6.441], [3.603, 8.512, 11.088], [5.399, 0.698, 6.837], [0.947, 0.997, 15.728], [7.983, 3.762, 15.612], [-0.143, 3.719, 16.691], [9.606, 7.445, 11.015], [10.141, 0.191, 15.174], [4.314, 0.725, 13.761], [5.242, 8.067, 8.895], [5.401, 1.819, 13.183], [8.945, 0.617, 16.258], [3.756, 8.474, 9.466], [8.5, 3.417, 5.353], [6.584, 8.789, 8.272], [2.806, 2.056, 17.367], [10.16, 4.909, 10.59], [1.533, 9.385, 7.292], [3.312, 3.668, 7.586], [7.314, 9.8, 9.321], [2.948, 8.347, 13.711], [0.505, 9.265, 9.685], [5.182, 1.82, 8.028], [9.548, 4.159, 15.318], [9.108, 10.015, 11.298], [2.503, 0.977, 16.177], [1.046, 8.33, 8.471], [9.618, 0.944, 13.777], [7.852, 9.64, 25.009], [4.354, 0.575, 26.537], [5.807, 6.706, 20.53], [0.897, 0.222, 21.196], [0.861, 9.352, 22.883], [9.593, 9.181, 18.946], [7.832, 4.113, 22.822], [4.387, 1.56, 22.705], [9.588, 2.855, 22.374], [9.599, 5.508, 24.728], [0.847, 4.388, 25.013], [2.602, 0.252, 24.725], [2.6, 5.499, 24.719], [7.871, 6.948, 22.423], [9.602, 0.257, 24.717], [0.596, 6.874, 22.069], [1.06, 5.231, 20.868], [6.102, 6.975, 26.11], [0.85, 0.574, 26.538], [8.663, 7.447, 19.528], [4.342, 10.538, 21.269], [0.847, 3.016, 26.488], [4.319, 4.547, 18.706], [9.813, 4.16, 20.836], [4.346, 3.017, 26.492], [4.32, 5.285, 20.945], [2.599, 2.973, 24.531], [5.228, 6.276, 14.718], [6.087, 2.751, 22.43], [7.849, 5.827, 26.544], [2.54, 9.28, 20.964], [2.699, 6.609, 20.664], [6.061, 1.32, 20.808], [0.799, 1.659, 22.602], [9.6, 8.23, 24.531], [6.1, 8.228, 24.527], [6.021, 7.837, 22.442], [9.601, 6.978, 26.116], [4.351, 5.826, 26.533], [4.312, 6.732, 22.585], [9.602, 2.981, 24.53], [7.195, 7.026, 17.156], [2.602, 6.972, 26.106], [2.601, 8.225, 24.522], [9.602, 1.724, 26.111], [6.102, 0.256, 24.72], [6.102, 1.722, 26.115], [2.627, 2.722, 22.442], [4.296, 9.247, 22.864], [7.852, 0.574, 26.537], [0.851, 9.639, 25.009], [2.601, 1.722, 26.116], [9.519, 8.08, 22.512], [4.327, 4.125, 22.808], [7.85, 8.269, 26.483], [2.549, 7.858, 22.379], [4.35, 8.267, 26.481], [7.853, 3.016, 26.485], [4.35, 4.384, 25.012], [6.102, 5.503, 24.721], [7.851, 4.391, 25.015], [2.681, 1.301, 20.887], [6.168, 9.3, 21.082], [5.895, 3.911, 20.767], [0.853, 8.268, 26.482], [4.352, 9.638, 25.009], [7.932, 10.321, 19.021], [7.814, 0.215, 21.222], [0.853, 5.826, 26.539], [7.843, 1.636, 22.637], [6.096, 2.977, 24.534], [9.634, 9.421, 20.993], [2.362, 4.402, 17.336], [-0.153, 9.144, 14.885], [0.29, 8.101, 17.787], [7.797, 5.338, 20.679], [9.484, 6.181, 17.583], [7.051, 1.543, 15.243], [4.327, 8.334, 15.573], [2.491, 8.766, 18.615], [7.926, 9.471, 22.904], [10.072, 3.488, 13.931], [6.192, 4.986, 17.021], [6.425, 6.991, 12.67], [0.83, 7.166, 14.009], [2.642, 3.968, 20.811], [5.327, 10.261, 14.628], [4.436, 10.239, 19.221], [5.576, 6.2, 10.872], [9.799, 5.767, 15.216], [8.901, 2.323, 18.202], [7.829, 2.533, 12.989], [4.804, 2.147, 18.837], [0.946, 4.167, 22.848], [6.555, 2.187, 17.396], [0.88, 5.379, 18.89], [9.484, 1.497, 20.704], [8.028, 4.435, 18.502], [4.309, 4.119, 15.833], [4.295, 7.616, 17.718], [6.227, 8.374, 18.84], [2.918, 9.967, 16.598]]}, "notes_on_the_results": {"known_limit": "Where our DFT code holds a lanthanide's 4f shell in the core, it uses pslibrary's PAW files with an added f projector. That projector was set by agreement with VASP, so a repeat in VASP isn't wholly independent. "}, "run_times": ["melt and quench of 2 cells with the learned potential PET-MAD, 64 runs (174 atoms): 2,315 to 6,805 s each on 4 vCPUs (AMD EPYC, Intel Xeon).", "r²SCAN relaxation in our DFT code, 128 runs (174 atoms): 188 to 1,014 s each on 16 vCPUs (AMD EPYC, Intel Xeon).", "HSE06 single point in our DFT code, 4 runs (174 atoms): 614 to 946 s each on 16 vCPUs (AMD EPYC, Intel Xeon)."]}